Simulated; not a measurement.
{"formula": "Ni3P2Se8", "space_group": "P-3m1", "property": "lattice thermal conductivity", "of": {"temperature_K": 600}, "method": {"name": "the phonons' Boltzmann equation with three-phonon, four-phonon and isotope scattering, and wave-like tunnelling between branches, on forces from r²SCAN+rVV10", "program": "The DFT code, phono3py 4.13 and FourPhonon 1.3, with our own scripts for the force constants", "known_error": "In our test of r²SCAN+rVV10 near 300 K on 14 crystals of layers or chains, and none of molecules, it was typically a factor of 1.4 from the measured value, and mostly too high."}, "notes": ["The crystal is taken as perfectly ordered, and any mixing of its elements on one kind of site, as in a solid solution, would usually lower the conductivity, and greatly if their masses differ widely.", "The conductivity is a mean over directions, for the perfect lattice as it is at 0 K, whether or not that survives to this temperature.", "The force constants were fitted to the forces in 88 randomly displaced supercells, with Born charges found by perturbation theory with r²SCAN.", "Across weak bonds the value is the least sure: in three layered crystals, other random supercells moved it by 11 to 24%, and the ratio of the best direction to the worst by up to 37%.", "The strongest bonds set the cubic forces' share, which says little of a loosely held atom.", "The carriers' medians are weighted by the heat that each mode carries, and that of the free path needn't be the product of the other two. These medians follow whichever modes still carry the heat, so more scattering can raise them.", "Branches are counted from the lowest at each wavevector.", "The phonons' mesh has 729 wavevectors, and a listed mode's share of the heat is that of all its equivalent wavevectors together. The modes nearest Γ also stand for the longer waves that the mesh misses, so their shares, and those of the lowest frequencies, depend on the mesh.", "Tunnelling between branches is in the conductivity, and is left out of the shares of the heat and of the medians.", "An element's sites are numbered in the order in which the structure lists them.", "Wavevectors q are in the reciprocal axes of the conventional cell."], "caution": "The crystal's structure or ground state is in some doubt; see the notes after the results.", "values": {"conductivity_W_per_m_K": 0.9, "conductivity_by_axis_W_per_m_K": {"a": 0.98, "b": 0.98, "c": 0.75}, "isotopically_pure_conductivity_W_per_m_K": 0.91, "conductivity_in_100_nm_grains_W_per_m_K": 0.74, "conductivity_by_axis_within_one_100_nm_grain_W_per_m_K": {"a": 0.81, "b": 0.81, "c": 0.59}, "frequency_below_which_heat_is_carried_in_100_nm_grains_cm-1": {"50%": 30, "90%": 116}, "percent_of_heat_by_the_lowest_three_branches_in_100_nm_grains": 77, "lattice_thermal_diffusivity_mm2_per_s": 0.53, "isochoric_heat_capacity_MJ_per_m3_K": 1.71, "heat_carriers": {"median_free_path_nm": 14, "median_speed_km_per_s": 1.6, "median_lifetime_ps": 8.5, "percent_of_heat_capacity_that_carries_half_the_heat": 0.99}, "frequency_below_which_heat_is_carried_cm-1": {"50%": 27, "90%": 101}, "percent_of_heat_by_frequency_cm-1": {"0 to 20": 34, "20 to 40": 41, "40 to 60": 8, "60 to 80": 5, "80 to 100": 2, "100 to 120": 2, "120 to 140": 4, "over 140": 4}, "percent_of_heat_by_branch": {"1": 29, "2": 30, "3": 22, "4": 1, "5": 1, "6": 0, "7 to 39": 16}, "modes_that_carry_the_most_heat": [{"branch": 3, "at": "q = (1/9, 0, 0)", "equivalent_wavevectors": 6, "frequency_cm-1": 17, "speed_km_per_s": 2.8, "lifetime_ps": 27, "percent_of_heat": 5.3}, {"branch": 2, "at": "q = (1/9, 0, 0)", "equivalent_wavevectors": 6, "frequency_cm-1": 11, "speed_km_per_s": 1.9, "lifetime_ps": 42, "percent_of_heat": 3.8}, {"branch": 1, "at": "q = (1/9, 0, 0)", "equivalent_wavevectors": 6, "frequency_cm-1": 9, "speed_km_per_s": 1.6, "lifetime_ps": 45, "percent_of_heat": 2.8}, {"branch": 1, "at": "q = (0, 1/9, 1/9)", "equivalent_wavevectors": 6, "frequency_cm-1": 10, "speed_km_per_s": 1.5, "lifetime_ps": 52, "percent_of_heat": 2.4}, {"branch": 2, "at": "q = (0, 1/9, 1/9)", "equivalent_wavevectors": 6, "frequency_cm-1": 15, "speed_km_per_s": 1.8, "lifetime_ps": 28, "percent_of_heat": 2.1}, {"branch": 1, "at": "q = (1/9, 1/9, 1/9)", "equivalent_wavevectors": 12, "frequency_cm-1": 16, "speed_km_per_s": 1.7, "lifetime_ps": 19, "percent_of_heat": 2.0}, {"branch": 3, "at": "q = (1/9, 0, 1/9)", "equivalent_wavevectors": 6, "frequency_cm-1": 24, "speed_km_per_s": 2.8, "lifetime_ps": 11, "percent_of_heat": 2.0}, {"branch": 2, "at": "q = (1/9, 0, 1/9)", "equivalent_wavevectors": 6, "frequency_cm-1": 13, "speed_km_per_s": 1.8, "lifetime_ps": 29, "percent_of_heat": 1.9}], "heat_capacity_weighted_anharmonic_linewidth_percent_of_frequency": 3.6, "that_linewidth_without_four_phonon_scattering_percent": 2.3, "cubic_forces_at_classical_thermal_displacements_percent_of_harmonic": 28, "four_phonon_percent_of_heat_carrying_phonons_scattering": 11, "tunnelling_percent_of_conductivity": 13}, "structure": {"cell": {"a": 7.163, "c": 6.929}, "sites": [["Ni", "3e", 0.5, 0, 0], ["P", "2d", "1/3", "2/3", 0.3543], ["Se", "2d", "1/3", "2/3", 0.6555], ["Se", "6i", 0.179, 0.821, 0.1753]], "relaxed_in": "r²SCAN+rVV10", "starting_structure": "a calculated one from the Open Quantum Materials Database"}, "ground_state": {"method": "r²SCAN+rVV10", "program": "dft", "energy_above_hull_meV_per_atom": 121, "magnetic_order": "none"}, "notes_on_the_results": {"notes": ["The conductivity would be 21% higher without four-phonon scattering, and 1% lower in the relaxation-time approximation.", "Our own correction for the longest sound waves, which phono3py's mesh samples poorly, gives 11% of the conductivity.", "The grains' walls are taken to scatter every phonon. The conductivity in grains includes 0.11 W/(m K) of tunnelling, which was calculated again with the walls' scattering added to the modes' widths. The values by axis within one grain include tunnelling.", "Tunnelling isn't calculated again for the mean values without four-phonon scattering and with one isotope of each element, but is held at 0.11 W/(m K).", "By the fitted force constants, the lowest optical mode at Γ is 60 cm⁻¹, moving the atoms mostly perpendicular to c, with 84% of its kinetic energy on Se (64% on Se1 and 21% on Se2) and 16% on Ni; and the lowest mode of the waves that double the cell, at L, is 29 cm⁻¹, with 75% of its kinetic energy on Se (56% on Se2 and 19% on Se1) and 17% on Ni. Under 40 cm⁻¹ the fit can be off by tens of cm⁻¹, and can hide a weak instability. A mode can be low because its atoms are heavy, so these shares needn't show which atom is held most loosely.", "A separate calculation of its harmonic spectrum, by frozen waves, found no imaginary mode at its own wavevectors.", "The remaining notes are on the crystal's structure and ground state.", "At its size, the gap in r²SCAN+rVV10 is typically 20 to 40% too narrow, by our tests, and can be under half the real one."]}, "run_times": {"this_property": ["Drawing of randomly displaced supercells: 1 s on 4 vCPUs (AMD EPYC).", "r²SCAN+rVV10 single point, 92 runs: from 7 s (39 atoms, 2×2×2 k-mesh) to 59 s (65 atoms, 2×2×2 k-mesh) on 16 vCPUs, summing to 31 min.", "r²SCAN DFPT permittivity and Born charges with their ground state (13 atoms, 144 k-points, further k-points of its own for the field's response): 93 s on 16 vCPUs (Intel Xeon).", "phono3py and FourPhonon, phonon Boltzmann transport with three-phonon scattering and randomly sampled four-phonon processes, after a fit of force constants to given forces (13 atoms, 729 three-phonon q-points): 3.9 min on 16 vCPUs (AMD EPYC).", "Together these used 9.8 vCPU-hours."]}}